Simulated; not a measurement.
{"formula": "K3TiCl7", "space_group": "Cm", "property": "electric field gradients and quadrupole couplings", "method": {"name": "r²SCAN+rVV10", "program": "dft", "known_error": "In our tests on 74 crystals, 83 quadrupole couplings of various elements lay typically 10% from the measured ones, and within 25% four times in five, though small ones can be far off."}, "notes": ["The gradients are for atoms at rest. Vzz is the tensor's principal value of largest size. A coupling is the size of eQVzz/h, for the isotope's tabulated quadrupole moment Q (Stone, IAEA, INDC(NDS)-0833, 2021). A site's number counts its element's sites in the structure's order.", "The remaining notes are on the crystal's structure and ground state.", "The gap of a halide in r²SCAN+rVV10 is typically 25 to 35% too narrow, by our tests."], "caution": "The crystal's structure or ground state is in some doubt; see the notes after the results.", "values": {"sites": {"K1": {"Vzz_1e21_V_per_m2": -1.35, "asymmetry": 0.04, "isotope": "39K", "quadrupole_coupling_size_MHz": 1.97, "highest_NQR_line_MHz": 0.985}, "K2": {"Vzz_1e21_V_per_m2": 2.0, "asymmetry": 0.79, "isotope": "39K", "quadrupole_coupling_size_MHz": 2.92, "highest_NQR_line_MHz": 1.6}, "Ti": {"Vzz_1e21_V_per_m2": 2.18, "asymmetry": 0.01, "isotope": "49Ti", "quadrupole_coupling_size_MHz": 13.0, "highest_NQR_line_MHz": 2.8}, "Cl1": {"Vzz_1e21_V_per_m2": 9.25, "asymmetry": 0.24, "Vzz_axis": "towards a neighbouring Ti", "isotope": "35Cl", "quadrupole_coupling_size_MHz": 18.3, "highest_NQR_line_MHz": 9.22}, "Cl2": {"Vzz_1e21_V_per_m2": 9.35, "asymmetry": 0.13, "Vzz_axis": "towards a neighbouring Ti", "isotope": "35Cl", "quadrupole_coupling_size_MHz": 18.5, "highest_NQR_line_MHz": 9.26}, "Cl3": {"Vzz_1e21_V_per_m2": -2.02, "asymmetry": 0.27, "Vzz_axis": "towards a neighbouring K", "isotope": "35Cl", "quadrupole_coupling_size_MHz": 4.0, "highest_NQR_line_MHz": 2.02}, "Cl4": {"Vzz_1e21_V_per_m2": 7.8, "asymmetry": 0.21, "Vzz_axis": "towards a neighbouring Ti", "isotope": "35Cl", "quadrupole_coupling_size_MHz": 15.4, "highest_NQR_line_MHz": 7.76}, "Cl5": {"Vzz_1e21_V_per_m2": 8.23, "asymmetry": 0.25, "Vzz_axis": "towards a neighbouring Ti", "isotope": "35Cl", "quadrupole_coupling_size_MHz": 16.3, "highest_NQR_line_MHz": 8.22}}}, "structure": {"cell": {"a": 8.726, "b": 9.302, "c": 8.095, "beta": 108.19}, "sites": [["K", "2a", 0, 0, 0], ["K", "4b", 0.0712, 0.2698, 0.5487], ["Ti", "2a", 0.4858, 0, 0.0618], ["Cl", "2a", 0.3578, 0, 0.2882], ["Cl", "2a", 0.6092, 0, 0.8432], ["Cl", "2a", 0.8869, 0, 0.6052], ["Cl", "4b", 0.1582, 0.3203, 0.2099], ["Cl", "4b", 0.3046, 0.175, 0.9063]], "relaxed_in": "r²SCAN+rVV10", "starting_structure": "a calculated one from the Alexandria database"}, "ground_state": {"method": "r²SCAN+rVV10", "program": "dft", "energy_above_hull_meV_per_atom": 76, "magnetic_order": "none"}, "notes_on_the_results": {"notes": ["By Löwdin's projections, Cl1's p orbital along the axis of Vzz holds 1.76 electrons, and the two across it 1.91 each on average; Cl2's p orbital along the axis of Vzz holds 1.73 electrons, and the two across it 1.89 each on average; Cl5's p orbital along the axis of Vzz holds 1.74 electrons, and the two across it 1.89 each on average. These counts move charge from anions to cations, so they compare only between sites with like neighbours, and to about 0.03 electron. In our tests an imbalance of under 0.2 electron followed the gradient poorly.", "The remaining notes are on the crystal's structure and ground state.", "The crystal's relaxation moved far from the starting structure."]}, "run_times": {"this_property": ["r²SCAN+rVV10 single point with electric field gradients (11 atoms, 128 k-points): 14 s on 16 vCPUs (Intel Xeon).", "r²SCAN+rVV10 single point (11 atoms, 128 k-points): 22 s on 16 vCPUs (Intel Xeon).", "Together these used 9.6 vCPU-minutes."]}}